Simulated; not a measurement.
{"formula": "AcMg2NbN4", "space_group": "Pmn2_1", "property": "refractive index and optical absorption", "method": {"name": "r²SCAN by independent particles, moved to HSE06's gap, without excitons, local fields, phonons or spin–orbit coupling", "program": "dft", "known_error": "In our tests on 54 crystals with direct gaps over 1.2 eV, it missed the refractive index measured below the gap by 3% on average, while Abbe numbers were about a quarter too high, and absorption near the edge was often only half the measured."}, "notes": ["The onsets share the error of HSE06's gap. In our tests on 150 semiconductors to which it gave 1 to 4 eV, HSE06 missed the measured gap by 0.3 eV on average, and was up to about 1 eV too narrow in ionic ones.", "The remaining notes are on the crystal's structure and ground state.", "The gap in r²SCAN is typically 20 to 30% too narrow, by our tests."], "caution": "Some of these results are doubtful; see the notes after them.", "values": {"refractive_index_at_long_wavelengths": 2.37, "electronic_permittivity": 5.62, "refractive_index_at_589_nm": 2.47, "refractive_index_at_589_nm_by_polarisation": {"along a": 2.51, "along b": 2.45, "along c": 2.46}, "birefringence_at_long_wavelengths": 0.057, "birefringence_at_589_nm": 0.063, "abbe_number": 18, "onset_of_direct_absorption_at_1_per_μm_eV": 4.0, "onset_above_band_gap_eV": 0.96, "onset_of_direct_absorption_at_10_per_μm_eV": 4.26, "direct_absorption_at_589_nm_per_μm": 0, "efficiency_of_an_ideal_solar_cell_0.5_μm_thick_by_direct_absorption_percent": 0.4}, "structure": {"cell": {"a": 7.59, "b": 5.842, "c": 5.569}, "sites": [["Mg", "4b", 0.2491, 0.1707, 0], ["Ac", "2a", 0, 0.3106, 0.4873], ["Nb", "2a", 0, 0.7007, 0.0045], ["N", "2a", 0, 0.3643, 0.9628], ["N", "2a", 0, 0.7305, 0.3538], ["N", "4b", 0.2086, 0.8423, 0.8687]], "relaxed_in": "r²SCAN", "starting_structure": "a calculated one from the Alexandria database"}, "ground_state": {"method": "r²SCAN", "program": "dft", "energy_above_hull_meV_per_atom": 2, "magnetic_order": "none"}, "notes_on_the_results": {"notes": ["Every transition is moved up by 0.59 eV, which makes the least direct gap 3.28 eV, as in HSE06. The band gap in HSE06 is 3.04 eV, and without phonons nothing is absorbed between the two.", "The transition across r²SCAN's least direct gap, at Γ, is forbidden or nearly so: its Kane energy 2|p|²/m is under 0.01 eV. The first transition at that point whose mean Kane energy is 1 eV or more lies 1.77 eV higher.", "Direct absorption that is under 1 per μm, but can still matter in a thick piece, begins at the least direct gap of 3.28 eV.", "Some polarisation reaches 1 per μm at 3.96 eV, and at 4.11 eV all of them do, a spread of 0.15 eV. By axis, it is first reached at 3.96 eV along a, 4.11 eV along b and 4.01 eV along c.", "Up to 10 eV, the mean ε₂, smoothed by 0.1 eV, has a peak of 9.9 at 6.3 eV.", "Sunlight (AM1.5G) offers 1.7 mA/cm² above the band gap of 3.04 eV, of which a film 500 nm thick on a mirror, with no reflection at its front, absorbs 0.1 by direct transitions. With only the radiative loss of a perfect absorber with that gap, a film's efficiency would be 0.4%.", "Spin–orbit coupling, which is left out, narrows the least direct gap by 0.12 eV, and may move the onsets by as much."]}, "run_times": {"this_property": ["HSE06 single point (16 atoms, 32 k-points): 16 s on 16 vCPUs (Intel Xeon).", "r²SCAN single point with independent-particle optics, 2 runs (16 atoms, 72 k-points): 48 s (1 k-point for the optics, 61 empty bands) and 7.6 min (86 empty bands, k·p interpolation between the k-points) on 4 vCPUs (Intel Xeon).", "Together these used 38 vCPU-minutes."]}}